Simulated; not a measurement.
{"formula": "AgMgTe2", "space_group": "Amm2", "property": "plasma frequency and Fermi velocity", "method": {"name": "r²SCAN+rVV10", "program": "The DFT code and BoltzTraP2 26.3.1", "known_error": "In our tests on 28 metals, its plasma frequencies missed the measured ones by 13% in the median and were mostly too high, most of all in the magnets Fe and FeSn, at 1.7 and 2.6 times the measured."}, "notes": ["BoltzTraP2 interpolated the bands from 323 irreducible k-points. The sums over the Fermi surface are at 300 K, without spin–orbit coupling. The plasma frequency is Drude's, unscreened. All electrons are taken to have one mean free path λ, which isn't calculated. Correlations that make electrons heavier are left out."], "structure": {"cell": {"a": 5.381, "b": 5.621, "c": 6.971}, "sites": [["Ag", "2a", 0, 0, 0], ["Mg", "2b", 0.5, 0, 0.2607], ["Te", "2a", 0, 0, 0.4156], ["Te", "2b", 0.5, 0, 0.8529]], "relaxed_in": "r²SCAN+rVV10", "starting_structure": "a calculated one from the Alexandria database"}, "values": {"plasma_frequency_eV": 3.49, "rms_fermi_velocity_1e5_m_per_s": 5.63, "resistivity_times_mean_free_path_1e-16_ohm_m2": 25.5, "lowest_plasma_frequency_eV": 1.75, "highest_plasma_frequency_eV": 4.41, "resistivity_times_mean_free_path_along_best_axis_1e-16_ohm_m2": 17.9, "resistivity_times_mean_free_path_along_worst_axis_1e-16_ohm_m2": 68.6}, "ground_state": {"method": "r²SCAN+rVV10", "program": "dft", "energy_above_hull_meV_per_atom": 107, "magnetic_order": "none"}, "notes_on_the_results": {"notes": ["The plasma frequency is 4.41 eV along b, 3.73 along a and 1.75 along c, with a root mean square of 3.49. On their own k-mesh, these sums have 0.39 states per eV and atom at the Fermi level.", "The resistivity times λ is 17.9 × 10⁻¹⁶ Ω m² along b, 21.2 along a and 68.6 along c, with a harmonic mean of 25.5."]}, "run_times": {"this_property": ["r²SCAN+rVV10 single point with band energies (4 atoms, 392 k-points, bands at 150 k-points): 26 s on 4 vCPUs (Intel Xeon).", "r²SCAN+rVV10 single point with band energies, 2 runs (4 atoms, 392 k-points): 11 s (bands at 323 k-points) and 14 s (bands at 320 k-points) on 16 vCPUs (Intel Xeon).", "BoltzTraP2, band interpolation and Boltzmann transport, 2 runs (4 atoms, 3 bands): 6 s (150 irreducible k-points) and 6 s (323 irreducible k-points) on 4 vCPUs (AMD EPYC).", "Together these used 9.2 vCPU-minutes."]}}